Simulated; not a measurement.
{"formula": "FeCu3", "space_group": "R-3m", "property": "magnetic ground state among collinear orders", "method": {"name": "r²SCAN", "program": "dft", "known_error": "On metals of V to Ni other than oxides and halides in our tests, it told rightly whether a magnet has a net moment or is an antiferromagnet in 82 of 96, made strong magnets' net moments 14% too large on average, and gave moments to 13 of 22 that have no magnetic order. Its competing phases and elements may have used any of our builds. Put on one zero, their energies agreed within 0.13 meV per atom in nine of ten, but about one magnetic run in fifty ended in another state."}, "notes": ["The moments are spins alone, and a site's is that within a sphere whose radius is about 0.4 of its atom's shortest bond.", "Moments that are too large can reverse the polarisation's sign, as they do in iron.", "r²SCAN puts the magnetic metals Cr, Fe and Co too low in energy beside many of their compounds, so one that has been made can seem unstable, most of all where that element is among its competing phases.", "In our tests r²SCAN made most magnetic metals' net moments too large, a few by over half. A weak moment can be several times too large, and even a large one may not be real."], "caution": "Some of these results are doubtful; see the notes after them.", "structure": {"cell": {"a": 2.531, "c": 25.144}, "sites": [["Fe", "3a", 0, 0, 0], ["Cu", "3b", 0, 0, 0.5], ["Cu", "6c", 0, 0, 0.249]], "relaxed_in": "r²SCAN", "starting_structure": "a calculated one from the Alexandria database"}, "values": {"magnetic_order": "ferromagnetic", "kind_of_order_is_decided_in_this_method": true, "net_moment_μB_per_formula_unit": 2.84, "magnetisation_T": 0.71, "site_moments_μB": {"Fe": 2.92}, "spin_polarisation_at_fermi_level_percent": -37, "list_of_orders": [{"order": "parallel spins", "energy_meV_per_magnetic_atom": 0}, {"order": "spins opposed in none of the Fe–Fe pairs at 2.53 Å, none at 4.39 Å and all at 8.50 Å", "energy_meV_per_magnetic_atom": 11.4}, {"order": "spins opposed in 1/3 of the Fe–Fe pairs at 2.53 Å, 2/3 at 4.39 Å and 5/6 at 8.50 Å", "energy_meV_per_magnetic_atom": 83}, {"order": "spins opposed in 1/3 of the Fe–Fe pairs at 2.53 Å, 2/3 at 4.39 Å and 1/6 at 8.50 Å", "energy_meV_per_magnetic_atom": 83}]}, "ground_state": {"method": "r²SCAN", "program": "dft", "energy_above_hull_meV_per_atom": 87}, "notes_on_the_results": {"notes": ["By their coarse meshes of k-points, the list's energies can be several meV off.", "The polarisation is averaged over about 0.1 eV, and is negative since it favours the minority spin.", "This is the lowest state found from eight collinear starts. The list's distances and energies, per Fe, are from rougher runs with fewer k-points, on the structure relaxed from parallel spins. With the full k-points, and relaxed only where that promised a gain, the best other state lies 6.6 meV per Fe higher. The list leaves out further states, from +223 up."]}}